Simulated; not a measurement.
{"material": "amorphous SiO₂/largely crystalline HfO₂ with an oxide layer of 50% Ca and 50% U", "family": "dipole layers between amorphous silica and largely crystalline hafnia", "design": {"dopant": "U", "codopant": "Ca", "share": 50}, "added_cations_1e14_per_cm2": {"Ca": 3.63, "U": 3.63}, "method": "Learned potentials made this structure. NEP89 quenched the two films, and PET-MAD relaxed them, and then, with every mass set to 25 u, melted the middle of the stack at 5000 K, held it at 3200 K for 4.5 ps, cooled it to 1400 K in 9 ps and then to 100 K, and relaxed it. r²SCAN at 500 eV (PAW, Γ point, dipole correction) then relaxed it for up to 12 steps, towards 0.12 eV/Å. Atoms tagged 0 stayed where the potentials put them, and those tagged 2 moved as one body. The undoped stacks' and crystalline oxides' values were calculated beforehand in the DFT code, with the same PAW files. A threshold shift is the vacuum step of a blank, which is the same stack with a layer of HfO₂, less this stack's.", "check_against_measurements": "This method missed its check: for six elements, differences between mean shifts were 0.32 V off, where 0.25 was allowed and predicting no change gives 0.44. That supports a large change's direction, and not its size. The other quantities are unchecked. No measured shift was compared for Ca. No measured shift was compared for U.", "limits": "There is no silicon channel, gate metal or fixed charge, and the layer was put at the interface by hand. The potentials have no explicit long-range electrostatics. PET-MAD's energies favour large dipoles more than r²SCAN's do, so it probably exaggerates differences between layers. The slab's free faces can set its gap. The melt's height is fixed by an assumed volume for each oxide, which the added thickness mostly repeats.", "note": "This is one small glass. Its step scatters from glass to glass by 0.6 to 1.2 V, depending on the layer, so only the mean of many is a prediction. A state's shares are as the DFT code divides it among the atoms, and another division would give other shares.", "zero_of_the_shifts": "The blank only adds HfO₂ to HfO₂, which should shift nothing, yet its vacuum step lies 0.26 ± 0.05 V from that of the stack with no layer, for an unknown cause. So the zero of these shifts is unsure by about that much, and those from the blank were mostly more negative than the measured ones.", "threshold_shift_of_all_cells_V": {"mean": -0.321, "standard_error": 0.074, "cells": 124, "mean_from_the_stack_with_no_layer": -0.041}, "left_out_of_the_mean_because": "the gap was under 0.2 eV", "r2SCAN": {"vacuum_step_hafnia_less_silica_eV": -2.608, "slab_gap_eV": 0.082, "highest_filled_state_shares": {"O": 0.94, "Si": 0.04, "Hf": 0.0, "U": 0.0, "Ca": 0.02}, "lowest_empty_state_shares": {"O": 0.1, "Si": 0.0, "Hf": 0.0, "U": 0.89, "Ca": 0.0}, "threshold_shift_V": 1.692, "largest_force_left_eV_per_angstrom": 0.065, "dopants": {"Ca": {"effective_coordination_number": 4.51, "oxygen_bond_angstrom": 2.284, "share_of_its_oxygens_on_Si": 0.56, "share_of_its_oxygens_on_Hf": 0.12}, "U": {"effective_coordination_number": 3.55, "oxygen_bond_angstrom": 1.939, "share_of_its_oxygens_on_Si": 0.29, "share_of_its_oxygens_on_Hf": 0.41}}, "Si_O_Si_bridges": 41, "oxygens_on_one_Si": 14, "O_O_bonds": 0}, "structure_from_the_learned_potentials": {"cell_angstrom": [10.5, 10.5, 30.0], "elements": "O O O O O O O O O O Si O O Si O Si O Si Si Si O O Si O Si Si O O O O O O O O O Si Si Si Si O O O O Si Si Si Si O O O O O O Si O Si Si Si O Si Si O O O Si O O O O O O O O O Hf O O Hf O O O O Hf Hf O Hf Hf O O O O O O O Hf Hf Hf O O O Hf O O O O Hf O O O O O Hf Hf O O O O Hf O O O Hf Hf O O Hf Hf O O O Hf O Hf O O Hf Hf O Hf O Hf O O O U O O Ca O O Ca Ca O O U Ca U O O O U O O O O O O O", "tags": "111111010110011001101100110001111110100000001100101011010100010101000000212212122222111121121111122112211112221212222211212122112222211111212211111111111111111111111111", "positions_angstrom": [[2.995, 5.788, 13.194], [4.994, 7.525, 13.519], [4.048, 0.928, 13.053], [0.882, 0.369, 10.433], [9.822, 5.348, 11.458], [0.678, 4.389, 14.134], [4.453, 9.65, 6.945], [3.368, 0.349, 17.062], [8.537, 1.467, 6.496], [8.334, 7.153, 10.525], [4.505, 6.232, 12.674], [7.376, 3.233, 5.183], [0.946, 4.693, 7.185], [6.39, 3.759, 13.518], [5.71, 0.398, 10.918], [6.876, 3.673, 9.106], [5.668, 2.308, 6.708], [2.672, 1.839, 12.839], [1.11, 2.052, 10.43], [7.638, 4.477, 6.224], [7.565, 4.663, 10.164], [6.995, 2.101, 9.52], [7.037, 1.801, 5.968], [3.736, 7.984, 9.004], [5.528, 1.078, 12.372], [10.097, 10.19, 9.714], [4.227, 7.091, 6.597], [0.634, 2.072, 6.776], [2.06, 8.692, 7.078], [9.15, 0.389, 13.558], [5.572, 5.072, 13.025], [4.527, 6.526, 11.067], [6.52, 1.617, 17.312], [8.7, 9.765, 10.468], [1.8, 9.026, 15.746], [10.15, 5.696, 7.208], [7.855, 9.997, 13.629], [1.544, 3.213, 7.514], [5.978, 0.838, 9.355], [6.539, 0.26, 5.591], [0.088, 8.867, 8.91], [5.784, 6.479, 8.573], [7.687, 3.846, 7.722], [4.573, 2.698, 7.834], [7.702, 8.544, 10.918], [5.064, 7.35, 9.773], [0.469, 8.68, 7.328], [9.09, 5.178, 6.083], [6.175, 8.438, 10.31], [5.279, 3.87, 8.748], [6.43, 0.339, 13.533], [10.352, 9.984, 6.552], [2.523, 2.164, 11.272], [8.247, 8.162, 18.126], [9.738, 0.863, 8.683], [2.285, 4.583, 14.041], [5.798, 6.813, 6.966], [8.904, 5.652, 10.216], [4.536, 1.378, 8.79], [9.944, 0.983, 7.082], [3.575, 8.362, 7.414], [7.667, 8.756, 12.554], [6.461, 5.6, 6.137], [10.311, 2.631, 11.085], [6.073, 9.755, 6.808], [1.365, 1.216, 13.47], [9.519, 5.755, 8.702], [6.605, 8.215, 6.656], [3.15, 3.108, 7.173], [6.627, 10.364, 8.223], [1.504, 2.949, 9.102], [10.481, 7.232, 6.811], [4.689, 1.273, 23.0], [8.335, 7.226, 19.588], [1.187, 7.994, 24.389], [1.184, 9.248, 22.806], [7.915, 9.618, 18.804], [6.436, 5.41, 23.289], [9.638, 7.678, 17.542], [1.189, 6.523, 23.002], [6.435, 4.035, 24.759], [8.183, 9.25, 22.806], [9.936, 5.411, 23.289], [4.689, 2.743, 24.391], [2.95, 7.907, 21.032], [1.163, 3.609, 20.663], [7.829, 3.127, 17.471], [9.942, 5.131, 21.049], [8.186, 6.526, 22.999], [2.95, 5.122, 21.199], [2.904, 10.472, 21.132], [1.19, 3.997, 22.809], [4.696, 10.241, 19.161], [8.683, 4.522, 18.892], [2.771, 6.42, 19.644], [1.253, 9.136, 20.694], [2.941, 1.183, 19.355], [2.938, 1.595, 24.817], [2.936, 4.036, 24.768], [10.06, 2.509, 21.02], [8.42, 3.513, 20.702], [9.932, 1.596, 24.816], [2.938, 6.846, 24.817], [6.336, 5.153, 20.929], [1.333, 4.962, 19.086], [6.147, 6.322, 19.274], [2.444, 7.189, 17.663], [6.436, 9.286, 24.765], [8.187, 1.278, 22.991], [4.687, 6.525, 22.998], [10.495, 5.188, 16.986], [9.934, 0.16, 23.29], [4.69, 3.701, 20.694], [6.435, 6.844, 24.816], [9.936, 6.846, 24.815], [4.693, 9.249, 22.804], [4.684, 3.998, 22.808], [2.936, 0.16, 23.289], [0.801, 7.365, 19.901], [1.437, 2.428, 18.794], [1.186, 1.273, 23.006], [4.653, 8.971, 20.693], [4.688, 7.994, 24.389], [9.881, 9.832, 21.068], [2.937, 9.287, 24.758], [8.187, 2.744, 24.385], [6.349, 1.13, 19.347], [6.464, 2.594, 20.879], [8.187, 4.002, 22.803], [6.441, 1.593, 24.814], [8.186, 7.995, 24.39], [9.935, 4.038, 24.761], [6.439, 0.158, 23.289], [2.91, 2.577, 20.929], [4.524, 7.553, 19.11], [10.068, 6.066, 18.934], [8.028, 8.979, 20.778], [6.309, 7.806, 20.82], [1.187, 2.746, 24.393], [4.679, 2.272, 19.214], [2.938, 5.408, 23.294], [9.932, 9.288, 24.762], [6.53, 10.362, 21.088], [5.023, 9.109, 15.861], [0.828, 3.53, 16.728], [7.771, 9.292, 15.094], [6.894, 7.511, 17.518], [0.397, 0.046, 14.968], [1.372, 1.926, 16.1], [2.605, 4.753, 15.669], [5.119, 1.082, 15.618], [9.329, 5.677, 13.491], [7.494, 6.516, 14.769], [9.379, 2.814, 16.317], [6.254, 7.779, 15.239], [9.798, 2.543, 13.089], [3.004, 8.993, 17.231], [7.974, 3.9, 13.6], [5.982, 2.615, 12.41], [3.07, 3.232, 13.614], [4.583, 4.454, 16.608], [4.844, 6.264, 16.146], [1.802, 9.906, 18.903], [3.893, 2.807, 16.88], [5.782, 3.355, 15.016], [8.171, 2.088, 19.144], [6.466, 4.674, 17.647], [4.378, 5.052, 19.048]]}, "structure_after_r2SCAN": {"cell_angstrom": [10.5, 10.5, 30.0], "elements": "O O O O O O O O O O Si O O Si O Si O Si Si Si O O Si O Si Si O O O O O O O O O Si Si Si Si O O O O Si Si Si Si O O O O O O Si O Si Si Si O Si Si O O O Si O O O O O O O O O Hf O O Hf O O O O Hf Hf O Hf Hf O O O O O O O Hf Hf Hf O O O Hf O O O O Hf O O O O O Hf Hf O O O O Hf O O O Hf Hf O O Hf Hf O O O Hf O Hf O O Hf Hf O Hf O Hf O O O U O O Ca O O Ca Ca O O U Ca U O O O U O O O O O O O", "tags": "111111010110011001101100110001111110100000001100101011010100010101000000212212122222111121121111122112211112221212222211212122112222211111212211111111111111111111111111", "positions_angstrom": [[2.871, 5.745, 13.053], [4.848, 7.499, 13.369], [3.994, 0.936, 12.997], [0.914, 0.339, 10.409], [9.886, 5.24, 11.423], [0.605, 4.343, 14.04], [4.453, 9.65, 6.945], [3.194, 0.331, 16.85], [8.537, 1.467, 6.496], [8.38, 7.095, 10.672], [4.389, 6.166, 12.56], [7.376, 3.233, 5.183], [0.946, 4.693, 7.185], [6.377, 3.762, 13.43], [5.696, 0.352, 10.901], [6.876, 3.673, 9.106], [5.668, 2.308, 6.708], [2.602, 1.835, 12.813], [1.063, 2.027, 10.381], [7.638, 4.477, 6.224], [7.564, 4.662, 10.171], [6.986, 2.103, 9.546], [7.037, 1.801, 5.968], [3.736, 7.984, 9.004], [5.48, 1.064, 12.321], [10.1, 10.185, 9.709], [4.227, 7.091, 6.597], [0.634, 2.072, 6.776], [2.06, 8.692, 7.078], [9.048, 0.495, 13.52], [5.413, 5.014, 13.053], [4.489, 6.422, 10.974], [6.429, 1.48, 17.05], [8.702, 9.725, 10.465], [1.658, 9.051, 15.541], [10.15, 5.696, 7.208], [7.807, 10.044, 13.609], [1.544, 3.213, 7.514], [5.978, 0.838, 9.355], [6.539, 0.26, 5.591], [0.088, 8.867, 8.91], [5.784, 6.479, 8.573], [7.687, 3.846, 7.722], [4.573, 2.698, 7.834], [7.71, 8.507, 10.925], [5.051, 7.33, 9.75], [0.469, 8.68, 7.328], [9.09, 5.178, 6.083], [6.182, 8.372, 10.339], [5.279, 3.87, 8.748], [6.342, 0.309, 13.506], [10.352, 9.984, 6.552], [2.441, 2.23, 11.275], [8.137, 8.104, 17.833], [9.738, 0.863, 8.683], [2.203, 4.56, 13.944], [5.798, 6.813, 6.966], [8.933, 5.606, 10.218], [4.536, 1.378, 8.79], [9.944, 0.983, 7.082], [3.575, 8.362, 7.414], [7.634, 8.778, 12.568], [6.461, 5.6, 6.137], [10.193, 2.534, 10.938], [6.073, 9.755, 6.808], [1.296, 1.206, 13.43], [9.519, 5.755, 8.702], [6.605, 8.215, 6.656], [3.15, 3.108, 7.173], [6.627, 10.364, 8.223], [1.504, 2.949, 9.102], [10.481, 7.232, 6.811], [4.583, 1.119, 22.702], [8.213, 7.118, 19.28], [1.08, 7.84, 24.091], [1.078, 9.094, 22.508], [7.803, 9.543, 18.537], [6.329, 5.256, 22.991], [9.537, 7.629, 17.271], [1.083, 6.368, 22.704], [6.329, 3.881, 24.461], [8.077, 9.096, 22.508], [9.83, 5.257, 22.991], [4.582, 2.588, 24.093], [2.835, 7.772, 20.74], [1.041, 3.494, 20.362], [7.733, 2.994, 17.152], [9.846, 4.998, 20.746], [8.08, 6.371, 22.701], [2.822, 4.99, 20.882], [2.802, 10.328, 20.839], [1.083, 3.843, 22.511], [4.581, 10.083, 18.847], [8.654, 4.353, 18.585], [2.656, 6.307, 19.341], [1.135, 8.99, 20.411], [2.826, 1.067, 19.083], [2.832, 1.441, 24.519], [2.83, 3.882, 24.47], [9.954, 2.38, 20.741], [8.316, 3.372, 20.396], [9.825, 1.442, 24.518], [2.832, 6.692, 24.519], [6.224, 5.02, 20.626], [1.209, 4.847, 18.711], [6.052, 6.214, 18.993], [2.301, 7.164, 17.395], [6.33, 9.132, 24.467], [8.081, 1.124, 22.693], [4.58, 6.371, 22.7], [10.24, 5.151, 16.66], [9.828, 0.006, 22.992], [4.582, 3.558, 20.393], [6.329, 6.69, 24.518], [9.83, 6.692, 24.517], [4.586, 9.095, 22.506], [4.577, 3.844, 22.51], [2.83, 0.006, 22.991], [0.684, 7.222, 19.631], [1.306, 2.31, 18.548], [1.079, 1.119, 22.708], [4.543, 8.833, 20.405], [4.582, 7.84, 24.091], [9.775, 9.7, 20.783], [2.83, 9.133, 24.46], [8.08, 2.59, 24.087], [6.253, 0.993, 19.05], [6.355, 2.461, 20.586], [8.08, 3.848, 22.505], [6.335, 1.439, 24.516], [8.079, 7.841, 24.092], [9.829, 3.884, 24.463], [6.332, 0.004, 22.991], [2.793, 2.453, 20.648], [4.41, 7.409, 18.841], [9.933, 5.979, 18.623], [7.913, 8.857, 20.494], [6.206, 7.68, 20.544], [1.08, 2.592, 24.096], [4.563, 2.12, 18.938], [2.831, 5.254, 22.996], [9.825, 9.133, 24.464], [6.415, 10.227, 20.799], [4.902, 9.12, 15.629], [0.725, 3.553, 16.553], [7.736, 9.32, 15.076], [6.774, 7.464, 17.248], [0.229, 0.215, 14.998], [1.441, 2.044, 15.904], [2.507, 4.798, 15.571], [4.954, 1.054, 15.414], [9.326, 5.787, 13.381], [7.414, 6.573, 14.554], [9.369, 2.604, 16.1], [6.164, 7.823, 15.0], [9.701, 2.626, 12.922], [2.908, 8.944, 16.975], [7.94, 4.022, 13.463], [5.967, 2.593, 12.358], [3.038, 3.205, 13.635], [4.544, 4.445, 16.371], [4.808, 6.257, 15.961], [1.689, 9.773, 18.627], [3.865, 2.799, 16.642], [5.897, 3.299, 14.962], [8.057, 1.973, 18.844], [6.421, 4.602, 17.446], [4.255, 4.917, 18.724]]}, "run_times": ["melt and quench of 2 cells with the learned potential PET-MAD, 64 runs (168 atoms): 3,967 to 7,503 s each on 4 vCPUs (AMD EPYC).", "r²SCAN relaxation, 128 runs (168 atoms): 435 to 2,648 s each on 16 vCPUs (AMD EPYC, Intel Xeon).", "HSE06 single point, 4 runs (168 atoms): 721 to 2,052 s each on 16 vCPUs (AMD EPYC, Intel Xeon)."]}